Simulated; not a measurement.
{"material": "amorphous Ta₇₂Si₂₈ oxide", "family": "amorphous high-κ oxides", "design": {"base": "Ta", "second": "Si", "second_percent": 28, "third": null, "third_percent": 0, "fourth": null, "fourth_percent": 0, "nitrogen": 0}, "nominal_atomic_percent": {"O": 70.24, "Si": 8.33, "Ta": 21.43}, "method": "One cell of this glass, which learned potentials quenched from the melt and DFT then relaxed. One cell's values scatter about the glass's. Springs kept the hot anions from pairing. So fast a quench leaves more disorder than a real glass has, and the composition may really crystallise or unmix. VASP then calculated the cells in r²SCAN+rVV10 at one k-point, without spin. A cell counts as relaxed if no force is over 0.15 eV/Å. A learned potential proposes how the ions follow a strain or a field, and directions in which it slides are pinned. That can leave one cell's modulus a fifth too high. The moduli are Voigt's averages, an upper bound. Neighbours are counted within 1.32 times the cation's usual distance to its three nearest anions, and their means are over the cations. The mean bond length averages each kind of bond's median. The formation energy is from the elements' crystals and molecules, whose runs had their own cutoff and k-meshes, with no correction. The electrons' responses are plain r²SCAN's. The spectrum is of independent electrons on a finer mesh, with the empty bands raised by HSE06's shift. Tauc's line is fitted where α is 30,000 to 200,000 per cm, and no gap is given where it ends well below the cells' lowest transitions. The index is at 633 nm, from ε∞ in a finite field, with that spectrum's dispersion.", "check_against_measurements": {"summary": "Against measurements on dense films and bulk glasses of oxides and oxynitrides, this method's mean error, and its root-mean-square error in a change, were: density 1% low and 5% (45 cases); Young's modulus 18% low and 21% (29 cases); index 1% high and 3% (34 cases); dielectric constant κ 3% low and 37% (76 cases); Tauc gap 13% low and 23% (31 cases, and 1 with no value). Over amorphous materials of all sorts, they were 1% high and 2% for 50 bond lengths, and 1% high and 13% for 53 coordination numbers. No formation energy or thermal conductivity was compared.", "properties": {"density": {"bar": "met", "least_change_taken_as_resolved": "12%"}, "Young's modulus": {"bar": "missed, with an error in a change of 21% (23% among films), against a bar of 11% and 64% for predicting no change", "least_change_taken_as_resolved": "26%"}, "refractive index": {"bar": "missed, with an error in a change of 4.1% among films, against a bar of 3.5% and 19% for predicting no change", "least_change_taken_as_resolved": "7%"}, "dielectric constant κ": {"bar": "missed, with an error in a change of 37% (45% among films), against a bar of 15% and 90% for predicting no change", "least_change_taken_as_resolved": "57%"}, "Tauc gap": {"bar": "missed, with an error in a change of 23%, against a bar of 9% and 39% for predicting no change", "least_change_taken_as_resolved": "26%"}, "mean bond length": {"bar": "missed, with an error in a change of 2.7% among films, against a bar of 2% and 22% for predicting no change", "least_change_taken_as_resolved": "4%"}, "mean coordination number": {"bar": "missed, with an error in a change of 13% (15% among films), against a bar of 10% and 69% for predicting no change", "least_change_taken_as_resolved": "17%"}}}, "atoms_in_the_cell": {"O": 71, "Si": 8, "Ta": 22}, "density_g_per_cm3": 5.889, "youngs_modulus_gpa": 72.562, "mean_coordination": 5.033, "mean_bond_length_angstrom": 1.865, "formation_energy_ev_per_atom": -2.987, "static_dielectric_constant": 12.066, "refractive_index": 1.896, "tauc_gap_ev": 5.059, "bulk_modulus_gpa": 44.951, "shear_modulus_gpa": 29.474, "electronic_dielectric_constant": 3.47, "hse06_gap_between_levels_at_gamma_ev": 5.033, "failures": [], "structure_from_the_learned_potential": {"cubic_cell_side_angstrom": 11.563, "positions_angstrom": {"O": [[3.165, 1.029, 10.466], [5.414, 9.703, 0.521], [1.721, 8.459, 10.061], [11.297, 11.169, 4.091], [7.471, 10.88, 1.295], [5.778, 10.425, 9.072], [4.485, 6.56, 6.007], [7.259, 1.875, 1.693], [9.481, 8.294, 5.487], [8.554, 6.545, 3.48], [2.073, 3.868, 6.997], [10.869, 0.58, 10.045], [8.637, 6.508, 0.928], [2.215, 0.489, 2.806], [7.032, 10.76, 3.902], [8.526, 6.758, 7.738], [1.623, 4.777, 9.59], [11.227, 4.347, 8.024], [1.17, 2.263, 8.897], [6.73, 11.093, 6.617], [10.775, 8.805, 0.278], [5.385, 6.034, 9.376], [9.89, 2.209, 1.394], [0.95, 1.835, 0.173], [6.114, 1.287, 8.361], [10.059, 11.164, 1.139], [7.088, 2.117, 5.406], [4.575, 10.956, 2.935], [8.459, 10.744, 10.46], [3.987, 1.677, 4.301], [4.18, 11.312, 7.135], [6.495, 3.74, 7.41], [0.225, 7.347, 7.746], [10.949, 4.387, 0.078], [6.89, 7.478, 5.372], [1.553, 10.934, 8.711], [1.722, 1.614, 5.535], [5.141, 3.273, 9.672], [7.127, 8.447, 10.247], [3.459, 3.774, 11.329], [6.52, 8.229, 2.564], [0.216, 2.504, 3.14], [7.296, 4.454, 2.404], [10.796, 9.478, 9.283], [1.027, 6.77, 0.38], [2.638, 8.744, 7.372], [5.876, 0.684, 11.036], [0.283, 9.838, 6.666], [8.358, 3.738, 0.1], [7.61, 4.819, 5.382], [7.802, 5.535, 9.971], [9.326, 11.009, 5.817], [4.857, 9.069, 5.611], [10.254, 6.231, 9.801], [8.997, 0.964, 3.748], [4.22, 2.488, 7.215], [4.182, 1.607, 1.573], [2.738, 4.368, 4.437], [1.532, 4.264, 1.477], [2.72, 7.267, 3.908], [5.787, 3.526, 0.459], [1.845, 8.942, 2.034], [10.15, 5.736, 6.014], [5.268, 5.986, 3.158], [6.075, 6.108, 0.557], [5.973, 7.96, 7.742], [5.044, 4.001, 5.221], [0.924, 10.638, 11.311], [2.4, 9.853, 4.552], [0.259, 8.518, 4.127], [3.521, 6.212, 11.417]], "Si": [[5.596, 7.739, 6.223], [5.69, 11.409, 7.798], [1.168, 3.793, 8.345], [1.784, 8.601, 3.619], [7.229, 3.397, 1.193], [5.493, 2.758, 8.194], [3.822, 0.831, 2.938], [6.584, 3.655, 5.767]], "Ta": [[1.032, 8.716, 0.297], [9.263, 5.364, 11.186], [3.23, 2.955, 5.682], [7.032, 7.043, 9.067], [0.892, 1.024, 3.981], [1.258, 0.711, 10.006], [1.918, 5.196, 11.428], [0.075, 3.006, 1.217], [4.996, 5.094, 10.952], [7.78, 0.289, 5.202], [0.866, 9.083, 8.492], [7.092, 6.362, 2.194], [6.6, 10.431, 10.78], [4.508, 1.985, 11.315], [3.33, 9.903, 6.204], [10.462, 6.086, 7.884], [10.304, 10.564, 10.886], [6.119, 10.013, 2.305], [3.927, 5.835, 4.369], [8.562, 6.523, 5.326], [10.7, 9.667, 5.279], [8.819, 0.792, 1.945]]}}, "structure_relaxed_by_dft": {"cubic_cell_side_angstrom": 11.463, "positions_angstrom": {"O": [[3.158, 0.98, 10.381], [5.279, 9.682, 0.474], [1.705, 8.249, 10.057], [11.172, 10.906, 3.938], [7.412, 10.75, 1.067], [5.796, 10.356, 8.841], [4.472, 6.517, 5.961], [7.19, 1.816, 1.771], [9.409, 8.331, 5.617], [8.493, 6.671, 3.468], [1.938, 3.814, 6.894], [10.79, 0.545, 9.899], [8.609, 6.389, 0.92], [2.23, 0.438, 2.792], [7.371, 10.95, 3.522], [8.385, 6.682, 7.644], [1.559, 4.713, 9.49], [11.019, 4.234, 7.965], [1.16, 2.186, 8.81], [6.621, 11.044, 6.306], [10.585, 8.692, 0.26], [5.253, 5.979, 9.291], [9.763, 2.102, 1.393], [0.939, 1.709, 0.186], [6.131, 1.307, 8.142], [9.936, 11.044, 1.113], [7.119, 2.218, 5.355], [4.648, 10.849, 3.057], [8.388, 10.657, 10.19], [3.984, 1.674, 4.297], [4.079, 11.308, 7.065], [6.451, 3.809, 7.359], [0.213, 7.249, 7.612], [10.905, 4.289, 0.005], [6.763, 7.668, 5.318], [1.676, 10.74, 8.612], [1.713, 1.464, 5.496], [5.186, 3.239, 9.64], [7.024, 8.365, 10.19], [3.392, 3.698, 11.2], [6.51, 8.208, 2.509], [0.252, 2.433, 3.124], [7.308, 4.418, 2.429], [10.723, 9.372, 9.139], [0.926, 6.658, 0.476], [2.693, 8.518, 7.465], [5.867, 0.713, 10.831], [0.627, 9.82, 6.562], [8.288, 3.637, 0.108], [7.436, 4.954, 5.298], [7.687, 5.423, 9.87], [9.373, 11.024, 5.853], [4.562, 9.114, 5.715], [10.13, 6.216, 9.69], [9.172, 1.203, 3.808], [4.15, 2.568, 7.22], [4.215, 1.511, 1.576], [2.686, 4.296, 4.39], [1.508, 4.143, 1.493], [2.719, 7.174, 3.88], [5.711, 3.513, 0.556], [1.75, 8.865, 2.084], [9.997, 5.717, 5.904], [5.277, 5.944, 3.136], [6.026, 6.096, 0.557], [5.89, 7.923, 7.704], [4.976, 3.978, 5.175], [0.928, 10.481, 11.189], [2.366, 9.774, 4.533], [0.26, 8.322, 4.231], [3.43, 6.127, 11.392]], "Si": [[5.431, 7.83, 6.178], [5.642, 11.344, 7.563], [1.086, 3.716, 8.271], [1.772, 8.496, 3.663], [7.181, 3.333, 1.238], [5.483, 2.777, 8.128], [3.829, 0.788, 2.965], [6.525, 3.713, 5.72]], "Ta": [[0.946, 8.584, 0.367], [9.182, 5.261, 11.05], [3.162, 2.907, 5.646], [6.904, 6.965, 8.992], [0.859, 0.913, 3.937], [1.285, 0.627, 9.911], [1.818, 5.091, 11.357], [0.025, 2.883, 1.205], [4.921, 5.052, 10.889], [7.885, 0.431, 5.11], [0.935, 8.863, 8.474], [7.052, 6.315, 2.188], [6.545, 10.341, 10.585], [4.493, 1.96, 11.224], [2.972, 9.926, 6.356], [10.32, 5.994, 7.767], [10.182, 10.446, 10.743], [6.079, 9.957, 2.177], [3.924, 5.749, 4.347], [8.41, 6.629, 5.314], [10.713, 9.597, 5.319], [8.696, 0.671, 2.065]]}}, "run_times": ["melt and quench on the learned potential PET-MAD-S 1.6 (with VASP's single points, to correct its pressure), 6 runs (101 to 104 atoms): 5,160 to 9,896 s each on 4 vCPUs (AMD EPYC).", "r²SCAN+rVV10 relaxation in VASP, 6 runs (101 to 104 atoms): 388 to 2,148 s each on 16 vCPUs (AMD EPYC, Intel Xeon).", "r²SCAN response to a field in VASP, 4 runs (101 to 104 atoms): 1,765 to 2,990 s each on 16 vCPUs (AMD EPYC).", "r²SCAN+rVV10 force constants in VASP, 4 runs (101 to 104 atoms): 530 to 1,048 s each on 16 vCPUs (AMD EPYC, Intel Xeon).", "r²SCAN+rVV10 elastic constants in VASP, 6 runs (101 to 104 atoms): 1,096 to 1,418 s each on 16 vCPUs (AMD EPYC, Intel Xeon).", "HSE06 levels in VASP, 4 runs (101 to 104 atoms): 207 to 288 s each on 16 vCPUs (AMD EPYC, Intel Xeon).", "r²SCAN optical spectrum in VASP, 4 runs (101 to 104 atoms): 538 to 1,349 s each on 16 vCPUs (AMD EPYC)."]}